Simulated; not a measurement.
{"formula": "BaYAgS3", "space_group": "C2/m", "property": "refractive index and optical absorption", "method": {"name": "r²SCAN+rVV10 by independent particles, moved to HSE06's gap, without excitons, local fields, phonons or spin–orbit coupling", "program": "dft", "known_error": "In our tests on 54 crystals with direct gaps over 1.2 eV, it missed the refractive index measured below the gap by 3% on average, while Abbe numbers were about a quarter too high, and absorption near the edge was often only half the measured."}, "notes": ["The onsets share the error of HSE06's gap. In our tests on 80 compounds of Cu or Ag, HSE06 missed the measured gap by 0.35 eV on average, and was usually too narrow.", "Coordinates of k are in the reciprocal axes of the conventional cell.", "The remaining notes are on the crystal's structure and ground state.", "r²SCAN+rVV10 puts Cu's and Ag's filled d levels too high, so such a compound's gap is typically 0.6 to 1.1 eV too narrow, and can close."], "caution": "Some of these results are doubtful; see the notes after them.", "structure": {"cell": {"a": 17.456, "b": 4.042, "c": 8.522, "beta": 103.05}, "sites": [["Ag", "4i", 0.0185, 0, 0.71], ["Ba", "4i", 0.3648, 0, 0.93], ["Y", "4i", 0.3363, 0, 0.4186], ["S", "2a", 0, 0, 0], ["S", "2d", 0, 0.5, 0.5], ["S", "4i", 0.1737, 0, 0.3681], ["S", "4i", 0.1765, 0, 0.8041]], "relaxed_in": "r²SCAN+rVV10", "starting_structure": "a calculated one from the Open Quantum Materials Database"}, "values": {"refractive_index_at_long_wavelengths": 2.42, "electronic_permittivity": 5.85, "refractive_index_at_589_nm": 2.59, "refractive_index_at_589_nm_by_polarisation": {"nearly perpendicular to the bc plane": 2.55, "at 4° from c": 2.59, "along b": 2.63}, "birefringence_at_long_wavelengths": 0.023, "birefringence_at_589_nm": 0.085, "abbe_number": null, "onset_of_direct_absorption_at_1_per_μm_eV": 2.63, "onset_above_band_gap_eV": 0.8, "onset_of_direct_absorption_at_10_per_μm_eV": 3.52, "direct_absorption_at_589_nm_per_μm": 0.34, "efficiency_of_an_ideal_solar_cell_0.5_μm_thick_by_direct_absorption_percent": 10.6}, "ground_state": {"method": "r²SCAN+rVV10", "program": "dft", "energy_above_hull_meV_per_atom": 17, "magnetic_order": "none"}, "notes_on_the_results": {"notes": ["Every transition is moved up by 0.64 eV, which makes the least direct gap 1.87 eV, as in HSE06. The band gap in HSE06 is 1.83 eV, and without phonons nothing is absorbed between the two.", "The transition across r²SCAN+rVV10's least direct gap, at the zone-boundary point k = (1, 0, 0), is forbidden or nearly so: its Kane energy 2|p|²/m is under 0.01 eV. The first transition at that point whose mean Kane energy is 1 eV or more lies 1.84 eV higher.", "Direct absorption that is under 1 per μm, but can still matter in a thick piece, begins at the least direct gap of 1.87 eV.", "Some polarisation reaches 1 per μm at 2.11 eV, and at 3.05 eV all of them do, a spread of 0.94 eV. The first polarisation lies along b and the last at 28° from a, 90° apart. In between, the strongest absorption falls back to 1.2 per μm, at 2.24 eV.", "Up to 9 eV, the mean ε₂, smoothed by 0.1 eV, has peaks of 6.3 at 4.7 eV and 7.8 at 6.6 eV.", "Light of 589 nm lies above the direct gap, so the index there is the real part of a complex one, which we haven't tested and which can change fast with the wavelength. The mean index rises by 0.1365 from 656 to 486 nm, for an Abbe number of 11.7, which doesn't count, since the crystal absorbs at or near those wavelengths.", "Sunlight (AM1.5G) offers 18.9 mA/cm² above the band gap of 1.83 eV, of which a film 500 nm thick on a mirror, with no reflection at its front, absorbs 7.6. With only the radiative loss of a perfect absorber with that gap, a film's efficiency would be 10.6%.", "The remaining notes are on the crystal's structure and ground state.", "The crystal lies 17 meV per atom above another structure of this formula, one from OQMD in space group Cmcm."]}, "run_times": {"this_property": ["HSE06 single point with band energies (12 atoms, 64 k-points, bands at 3 k-points): 25 s on 16 vCPUs (AMD EPYC).", "r²SCAN+rVV10 single point with independent-particle optics (12 atoms, 80 k-points, 40-point k-mesh for the optics, 132 bands, k·p interpolation between the k-points): 73 s on 4 vCPUs (AMD EPYC).", "r²SCAN+rVV10 single point with independent-particle optics (12 atoms, 80 k-points, 1 k-point for the optics, 39 empty bands): 36 s on 4 vCPUs (AMD EPYC).", "Together these used 14 vCPU-minutes."]}}